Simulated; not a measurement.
{"fragment": "SiH2I2", "formula": "SiH2I2", "covered_by": "CO*, 4 in the cell, or 3.4 a nm²", "face": "CoSi(100)", "about": "Part of a network of reactions for the thermal atomic layer deposition of CoSi on itself. The slab was cut from the crystal at rev-vdW-DF2's lattice (a = 4.419 Å), and is 7.5 Å thick, with its lowest 50% of atoms held and Co and Si outermost. In rev-vdW-DF2 it had the lowest surface energy, by only 1 to 3%, of 29 endings of 6 low-index faces that aren't polar, each in its smallest cell, at chemical potentials midway between those of the film's equilibria with its two neighbouring solids. In rev-vdW-DF2's tests of this slab with Cl, CO and an adatom, a finer k-mesh than the energies' moved an energy of adsorption by up to 0.008 eV (0.5%), a wider cell (where the site was the same) by 0.005 eV (0.3%), and more held layers by 0.01 eV (0.7%), where the percentages are of those energies' mean size. The clean slab has no moment in rev-vdW-DF2, but r²SCAN+rVV10 has a magnetic state that is 20 meV an atom lower, which isn't used.", "method": "Plane-wave PAW DFT in our DFT code. rev-vdW-DF2 made the structures and vibrations, from starts that learned potentials proposed, and r²SCAN+rVV10, optB88-vdW and RPBE are single points on those structures. optB88-vdW is close kin to rev-vdW-DF2, so their agreement shows little. RPBE has no dispersion, so it binds large fragments too weakly, to the slab and to each other. A star marks what is adsorbed. Energies are electronic, with no zero-point energy unless they say so. PET-MAD ran with D3 dispersion. The slab is Co48Si48, with its lowest 48 atoms held, in a cell of 1.17 nm² by 25 Å, with a dipole correction. Its k-mesh is 2×2 shifted for structures and 3×3 for energies, which are extrapolated from a Gaussian smearing of 0.2 eV. Each energy had a search for lower electronic states. rev-vdW-DF2's also tested for a magnet, and the other methods have spin only where it found one. In a bond or a structure the slab's atoms are marked (s) and the layer's (l), and z is from the slab's highest atom under the layer alone. Atoms count as bonded within 1.22 times the sum of their covalent radii plus 0.1 Å, and hollows of different stacking aren't told apart. Wavenumbers are with the slab held still, so by the reduced mass the stretch of a bond to one of its atoms is too low, by up to about half where that atom is much the lighter. The layer is held still too, so the stretch of a heavy atom's bond to one of its light atoms can be several times too low. The layer's copies are spectators, and whatever the equation names is added to them. Every structure has that same count, which stay whole on the slab but are arranged anew, and its energy is taken against the layer alone, as its own search arranged it, which needn't be the lowest way. What is added can squeeze the spectators into the rest of a small cell, which can cost more than on a wide face at this coverage. Only a metal atom that is added, bare or in a complex, may bond to spectators, and not if one of its ligands is their like. Any other bond to one counts as another species, and so as another step. Whether such a layer would form, or last at a process's temperature, isn't tested here.", "the_layer_alone_in_rev-vdW-DF2": {"copies_by_their_bonds": {"C to 1 Co": 4}}, "known_errors": ["Against 9 binding energies of H, O and small molecules on Ru, Rh and Ir, derived from measurements, the mean absolute error was 0.33 eV (29% of the mean size) in rev-vdW-DF2, 0.49 (43%) in r²SCAN+rVV10, 0.33 (29%) in optB88-vdW and 0.29 (25%) in RPBE. In rev-vdW-DF2, all of them were too strong. RPBE's error is mostly that of NH₃ and two alkanes, which it binds too weakly or not at all. In rev-vdW-DF2, 7 differences between them of over 0.2 eV (0.61 on average) were 25% off, and 100% had the right sign. So rev-vdW-DF2 missed our pass mark (0.2 eV and 25%, with differences under 50% off and 85% right in sign). Trends between faces are barely tested. No measured case had a halogen, a precursor or a large ligand, or was on Mo or a compound.", "That check is of clean faces. Among spectators only two values were checked, water's binding among O on Ru and CO's barrier to burning among O on Rh (with 0.44 of a layer, against the measured 0.5), and the mean absolute error was 0.18 eV (20% of the mean size) in rev-vdW-DF2, 0.33 (37%) in r²SCAN+rVV10, 0.18 (21%) in optB88-vdW and 0.27 (30%) in RPBE. These are too few for a pass.", "A lower arrangement may exist. A fragment that is no step's reactant has seldom had such a start.", "Of 161 random states and tops on covered faces, a search twice as long from another seed found one lower by over 0.1 eV for 29 (18%), by 1.12 eV at most, and only a higher one for 25. It found one for 1 of the 2 that had none.", "In 14 random cases with no spin in the narrower cells, VASP's r²SCAN+rVV10 gave the saddles' heights over their two ends within 0.008 eV of this program's on average (1.0% of their mean size), and 0.04 eV at worst."], "search": "The learned potential PET-MAD relaxed 56 starts, and then 32 changes to the lowest. The starts brought the free molecule down onto the layer or into a hole in it, or took its poses from the clean face, so a lower form may lie behind a barrier. Some were set aside, as it broke up (4 starts). Another learned potential relaxed the lowest again. DFT relaxed 5 of the proposed structures.", "reaction": "SiH2I2(g) → SiH2I2*", "its_energy_eV": {"covered": {"rev-vdW-DF2": -2.37, "r²SCAN+rVV10": -2.61, "optB88-vdW": -2.34, "RPBE": -1.1, "range": "1.51 eV, 72% of their mean size (0.27 eV without RPBE)", "signs": "agree"}, "clean": {"rev-vdW-DF2": -2.5, "r²SCAN+rVV10": -2.73, "optB88-vdW": -2.39, "RPBE": -1.22}}, "rise_from_the_clean_face_eV": {"rev-vdW-DF2": 0.13, "r²SCAN+rVV10": 0.13, "optB88-vdW": 0.05, "RPBE": 0.12, "range": "0.08 eV, 74% of their mean size (0.08 eV without RPBE)", "signs": "agree"}, "entrance": "PET-MAD pressed the molecule through the layer onto the slab and lifted it off in several ways, and DFT relaxed only the highest point of the lowest one or two, with the height of its centre held and springs that keep its bonds from stretching far, which can raise it. A point whose layer then moved by over 0.8 Å is passed over, so the easiest way in may be lower. It lay 3.0 Å from the slab, and at -0.60 eV against the free molecule in rev-vdW-DF2. So no clear barrier over the gas was seen, but the potential may hide one further in.", "in_rev-vdW-DF2": {"bonded": "Si to 1 Co; H to 1 Co; I to 1 Co", "bonded_on_the_clean_face": "I to 1 Co; Si to 1 Co and 1 Si; H to 1 Co; I to 1 Co and 1 Si", "bonds_to_the_slab_Å": {"Si2–Co(s)": [2.22], "H4–Co(s)": [1.53], "I5–Co(s)": [2.57]}, "own_bonds_Å": {"I1–Si2": 2.49, "Si2–H3": 1.5, "Si2–H4": 1.87, "Si2–I5": 2.71}, "bader_charge_e": -0.04, "bader_charges_e": {"I1": -0.45, "Si2": 1.56, "H3": -0.62, "H4": -0.25, "I5": -0.27}, "work_function_eV": {"the_layer_alone": 5.53, "with_it": 5.49}, "wavenumbers_cm-1": "23 37 45 73 89 115 217 275 363 478 655 707 732 1807 2114", "to_the_nearest_spectators_Å": ["H3–O(l) 3.15", "I1–O(l) 3.53", "H4–C(l) 3.82"], "structure_Å": "I1 0.00 0.00 3.75; Si2 0.82 -1.68 2.11; H3 1.81 -2.47 2.91; H4 1.92 -0.40 1.32; I5 -1.19 -3.48 2.39; Co(s) 1.29 -0.99 0.06; Co(s) -1.82 -4.04 -0.04; O(l) 4.65 -3.84 2.90; O(l) -1.77 2.91 2.83; C(l) 4.55 2.33 1.75"}, "doubts": ["Some of these results are doubtful; see the notes after them."], "notes_on_the_results": {"doubts": ["In rev-vdW-DF2 2 of 5 starts of SiH2I2* didn't stay as they were. The lowest of those became SiHI2* + H*, 0.14 eV above the given state, which may be short-lived.", "In rev-vdW-DF2 1 of 4 starts of SiH2I2* on the clean face didn't stay as they were. The lowest of those became SiHI2* + H*, 0.06 eV below the given state, which may be short-lived.", "On PET-MAD 35 of 112 starts of SiH2I2* on the clean face broke up, so it may split as it lands. Its state is only the lowest that stayed whole."]}, "run_times": ["a search for a fragment's layers with the learned potential PET-MAD (132 atoms): 5,881 s on 16 vCPUs (AMD EPYC).", "anneals by molecular dynamics, and relaxations with a learned potential, and not DFT (104 atoms): 109 s on one shared H100.", "relaxations with a learned potential, and not DFT, 2 runs (104 to 109 atoms): 1 s each on one shared H100.", "rev-vdW-DF2 relaxation of a slab in our DFT code, 9 runs (104 to 109 atoms): 99 to 435 s each on 16 vCPUs (AMD EPYC, Intel Xeon).", "rev-vdW-DF2 single point on a slab in our DFT code, with a search for lower electronic states, 6 runs (104 to 109 atoms): 33 to 728 s each on 16 vCPUs (AMD EPYC, Intel Xeon).", "a search for a fragment's poses with the learned potential PET-MAD (101 atoms): 1,307 s on 16 vCPUs (AMD EPYC).", "a search for a fragment's poses among spectators with the learned potential PET-MAD (109 atoms): 1,232 s on 16 vCPUs (AMD EPYC).", "r²SCAN+rVV10 single point on a slab in our DFT code, with a search for lower electronic states, 4 runs (104 to 109 atoms): 215 to 423 s each on 16 vCPUs (AMD EPYC, Intel Xeon).", "optB88-vdW single point on a slab in our DFT code, with a search for lower electronic states, 4 runs (104 to 109 atoms): 51 to 113 s each on 16 vCPUs (AMD EPYC).", "RPBE single point on a slab in our DFT code, with a search for lower electronic states, 4 runs (104 to 109 atoms): 45 to 77 s each on 16 vCPUs (AMD EPYC, Intel Xeon).", "rev-vdW-DF2 force constants of an adsorbate by finite differences in our DFT code (109 atoms): 501 s on 16 vCPUs (AMD EPYC).", "rev-vdW-DF2 relaxation with a molecule's height held in our DFT code, with the learned potential PET-MAD choosing the steps, 2 runs (109 atoms): 78 to 312 s each on 16 vCPUs (AMD EPYC, Intel Xeon)."]}